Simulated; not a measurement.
{"formula": "Eu3Bi2S4F4", "space_group": "I4/mmm", "property": "surface energy and work function", "of": {"face": "(1 0 3)", "termination": "S (out of SF), with Bi at 0.91 Å, F (out of SF) at 1.02 Å and Eu at 1.58 Å beneath it as cut"}, "method": {"name": "r²SCAN+rVV10 on a slab", "program": "dft", "known_error": "In our r²SCAN tests on four faces of Fe and Ni, work functions were 0.25 to 1.0 eV too low, and Fe's mean surface energy matched measurement; other magnets' are untested."}, "notes": ["The slab was started in the crystal's magnetic order, and no other was tried at the face.", "The surface stress is rough: in our test on one face of a metal, it went from 0.8 to 1.9 N/m with the mesh and the thickness.", "The moments are sizes, for each element's outermost atoms, however deep those lie. Each is within a sphere whose radius is about 0.4 of its atom's shortest bond, so a change in that bond at the face changes the value by that alone.", "The cut isn't flat, but goes round some atoms.", "The slab is bare and stoichiometric. A learned potential (PET-OMat) chose its cut and starting positions, from which r²SCAN+rVV10 relaxed it, with its middle held. A reconstruction may have been missed, and no other thickness was tried.", "The values leave out spin–orbit coupling.", "The remaining notes are on the crystal's structure and ground state.", "r²SCAN puts Eu's filled 4f levels too high, which narrows the gap of a compound of divalent Eu or closes it, and its volume can be 5% too small."], "caution": "The crystal's structure or ground state is in some doubt; see the notes after the results.", "structure": {"cell": {"a": 4.044, "c": 32.041}, "sites": [["Eu", "2a", 0, 0, 0], ["Eu", "4e", 0, 0, 0.4076], ["Bi", "4e", 0, 0, 0.1994], ["S", "4e", 0, 0, 0.1194], ["S", "4e", 0, 0, 0.3005], ["F", "8g", 0, 0.5, 0.0427]], "relaxed_in": "r²SCAN+rVV10", "starting_structure": "a calculated one from the Open Quantum Materials Database", "slab": {"atoms": 78, "thickness_A": 11.3, "surface_cell": {"a": 8.09, "b": 17.25, "gamma": 96.7}}}, "values": {"surface_energy_J_per_m2": 0.61, "work_function_eV": 3.88, "tensile_surface_stress_averaged_over_directions_N_per_m": 1.2, "outer_atoms_move_out_from_slab_middle_A": {"S": 0.03}, "moment_within_spheres_of_topmost_atoms_μB": {"Eu": 6.6}, "their_moment_within_spheres_in_the_crystal_μB": {"Eu": 6.64}}, "ground_state": {"method": "r²SCAN+rVV10", "program": "dft", "energy_above_hull_meV_per_atom": 16, "magnetic_order": "ferromagnetic", "kind_of_order_is_decided_in_this_method": false}, "notes_on_the_results": {"notes": ["Relaxing doubles the face's cell.", "The cut breaks 5.8 Bi–S (2.86 Å), 5.8 Eu–F (2.44 to 2.57 Å) and 5.8 Eu–S (2.99 Å) bonds per nm², for the two new faces together.", "The remaining notes are on the crystal's structure and ground state.", "The magnetic order is undecided, since the lowest states are too close to rank with confidence.", "r²SCAN+rVV10 can choose the wrong magnetic order in a metal."]}, "run_times": {"this_property": ["The learned potential PET-OMat, first guess at the structure, which DFT may not use (13 atoms): 11 s on 4 vCPUs (Intel Xeon).", "The learned potential PET-OMat, screening and relaxations of candidate slabs, 4 runs: from 98 s (at most 96 atoms, 1 face) to 4.7 min (at most 136 atoms, 1 face) on 16 vCPUs, summing to 13 min.", "r²SCAN+rVV10 relaxation in a fixed cell, 3 runs (spin-polarised, cell with vacuum): from 16 s (13 atoms, 81 k-points, 4 steps) to 18 min (78 atoms, 15 k-points, 8 steps) on 16 vCPUs (AMD EPYC), summing to 33 min.", "r²SCAN+rVV10 single point, 6 runs (spin-polarised): from 28 s (13 atoms, 196 k-points, cell with vacuum) to 21 min (78 atoms, 28 k-points, cell with vacuum) on 16 vCPUs, summing to 37 min.", "Together these used 22 vCPU-hours.", "These runs were for 3 cuts of its faces together."]}}